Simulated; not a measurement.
{"formula": "AlN", "crystal": "AlN", "space_group": "P6_3mc", "property": "how much a point defect lowers the lattice thermal conductivity", "of": {"defect": "As on N's site", "site": "2b (0.3333, 0.6667, 0.3833)", "charge": 0, "unpaired_electrons": 0, "guest's_distance_from_that_site_in_r²SCAN_Å": 0.05, "masses_amu": {"As": 74.9, "N": 14.0}, "1e20_per_cm3_as_percent_of_the_atoms": 0.1}, "series": ["Defects on N's site in AlN, at a charge of 0, as scatterers of heat", "As on N's site in AlN, at each charge, as a scatterer of heat", "As on N's site in different crystals, at a charge of 0, as a scatterer of heat"], "method": {"programs": "VASP 6.6.1 for the forces, phono3py 4.13 for three-phonon scattering and the Boltzmann equation, FourPhonon 1.3 for four-phonon scattering, and our own scripts for the sum over the three lowest branches, isotope scattering (by Tamura's formula), relaxations, force constants and T-matrix", "steps": ["The defect's spin and starting structure were taken from a separate search of ours in VASP, among several structures. By that search's energies in r²SCAN, set against HSE06's band edges, this is its stable charge for Fermi levels from 1.43 to 5.6 eV above the valence-band top, in a gap of 5.6 eV.", "It was relaxed in r²SCAN in supercells of 72 and 192 sites, and from r²SCAN's structure in HSE06 and in PBEsol in 72, each at that method's own lattice constants. Since one k-point can distort a defect in the small supercell, r²SCAN relaxed it there with 3 symmetric ones, and the force that one alone then leaves was taken out of the other two methods' relaxations. Its distances and stretching constants are given for the large supercell in r²SCAN, and for the small one in the other two.", "In each of those, force constants were calculated for the guest and its first neighbours, and for any far-moved or spin-bearing atoms and their neighbours, by moves of ±0.02 Å, with symmetry used for equivalent atoms. In r²SCAN's small supercell that was done for the nearest 18 atoms, out to about the second neighbours, and every method takes the outer ones' part from there. HSE06 and PBEsol take the change from the small supercell to the large one from r²SCAN. Further out, to about 9 Å, the change in the force constants comes from the defect's strain and the pure crystal's third-order constants.", "Each phonon's rate of scattering is the T-matrix's, which holds to all orders for one defect in an endless crystal (after Mingo and others, 2010). It's averaged over the defect's orientations, multiplied by the concentration, and added to the phonon's other rates. A rate that is given for a frequency is a weighted mean over the phonons within about 12% of it, each scaled to it as the fourth power (or within about 20% and as the square, for the pure crystal's). So near a sharp resonance it can be far from the rate at that very frequency. Mass and bonds interfere, so their separate parts don't add up to the whole. A resonance here is a frequency at which one scattering channel's phase shift rises through an odd multiple of π/2, where that channel scatters as strongly as it can. It may be sharp or very broad, and is counted only if the shift goes on by at least 0.1π before it falls back. The shifts are found with the crystal's spectrum smoothed over about 0.2% of its highest frequency, so a resonance that needs a sharper feature of that spectrum, such as a flat band's edge, isn't counted. In 200 tests on coarser grids of frequencies and wavevectors, 96% gave the same result within 3%. In the others the lowest resonance moved by up to 60%, or was found on only one grid.", "The pure crystal was relaxed in each method, at 0 K and with no thermal expansion. HSE06's was relaxed in r²SCAN with the hybrid's change in the forces and stress added, as found in a supercell of 72 atoms.", "Its harmonic force constants come from moving each atom by ±0.02 Å, in r²SCAN in a supercell of 192 atoms. HSE06's and PBEsol's are those, plus the method's own difference from r²SCAN in 72 atoms. Each supercell has one k-point, away from Γ, and a cutoff of 420 eV. The dipoles' long-range part has VASP's Born charges in PBEsol, and the electronic permittivity in r²SCAN from our DFT code. It's multiplied by 1.01 in HSE06 and 0.92 in PBEsol, as fitted to their distant force constants.", "Its third- and fourth-order constants were fitted to the forces in small, randomly shaken supercells, in r²SCAN and in PBEsol. HSE06 has no fit of its own. It takes r²SCAN's, with the third order multiplied by 0.99, the ratio of the two methods' cubic forces in one shaken supercell.", "The conductivity is the lattice's alone, with three-phonon, four-phonon and natural isotope scattering, and is a mean over directions unless one is named. Relaxation times were summed over a mesh of 10,625 wavevectors, except in the three lowest branches, which our own script summed over 6,000 distinct ones that crowd towards Γ. There the three- and four-phonon rates are interpolated, with the three-phonon ones near Γ calculated on meshes two and four times as fine. For longer waves than were calculated, both are taken to fall as the square of the frequency. What the full solution of the Boltzmann equation adds to the relaxation times' result was taken from a mesh of 2,025 wavevectors, and the tunnelling between branches was added."], "known_error": "This method missed our pass mark against measurements at 300 K. For 11 impurities that give few free carriers, r²SCAN's added thermal resistivity is typically off by a factor of 1.6, either way, where the mark was 1.5. The worst three are off by 2.5 to 3, and the conductivity itself typically by 22%. Of 21 pairs of their samples that differ clearly, 15 are in the right order. A twelfth impurity gave no result. The change in the force constants is cut off beyond the nearest atoms, in every method alike. Against r²SCAN's own forces for a frozen sound wave, on ten dopants, that put the bonds' part of the scattering off by about 10% in the middle of the acoustic band, and by a typical factor of 1.5 (2.7 at worst) at the lowest frequencies tested, either way. Against published calculations of 12 defects, r²SCAN's added resistivity is within 40% for nine. For three shallow dopants it's about two to four times smaller than theirs, which we haven't explained."}, "results": {"r²SCAN": {"mean_conductivity_at_300_K_W_per_m_K": {"pure": 339, "1e17 per cm³": 337, "1e18 per cm³": 324, "1e19 per cm³": 260, "1e20 per cm³": 130, "1e21 per cm³": 41.2}, "defects_per_cm3_that_lower_it_by": {"a tenth": 2.8e+18, "half": 5.1e+19}, "with_1e20_defects_per_cm3": {"fall_at_300_K_percent": 62, "added_thermal_resistivity_at_300_K_m_K_per_kW": 4.8, "conductivity_at_300_K_with_part_of_the_scattering_W_per_m_K": {"the change of mass alone": 160, "the change of the bonds alone": 193}, "other_conductivities_W_per_m_K": {"across c, at 300 K": {"pure": 347, "with_defects": 129}, "along c, at 300 K": {"pure": 324, "with_defects": 131}, "at 200 K": {"pure": 724, "with_defects": 179}, "at 400 K": {"pure": 219, "with_defects": 104}, "at 600 K": {"pure": 129, "with_defects": 75.4}, "with boundaries that limit free paths to 20 nm, at 300 K": {"pure": 36.8, "with_defects": 27.6}, "with boundaries that limit free paths to 100 nm, at 300 K": {"pure": 103, "with_defects": 54.7}, "with boundaries that limit free paths to 1000 nm, at 300 K": {"pure": 227, "with_defects": 85.0}}, "below_which_half_of_the_heat_is_carried_by_relaxation_times_at_300_K": {"frequency_THz": {"pure": 5.4}, "free_path_nm": {"pure": 280}}, "mean_scattering_rates_of_phonons_at_300_K_per_ns": {"2 THz": {"by_the_defects": 1.4, "by_their_mass_alone": 0.69, "by_their_bonds_alone": 0.27, "in_the_pure_crystal": 3.2}, "3 THz": {"by_the_defects": 20, "by_their_mass_alone": 4.6, "by_their_bonds_alone": 1.7, "in_the_pure_crystal": 7.0}, "4 THz": {"by_the_defects": 350, "by_their_mass_alone": 24, "by_their_bonds_alone": 7.9, "in_the_pure_crystal": 13}, "6 THz": {"by_the_defects": 100, "by_their_mass_alone": 190, "by_their_bonds_alone": 140, "in_the_pure_crystal": 32}, "8 THz": {"by_the_defects": 110, "by_their_mass_alone": 60, "by_their_bonds_alone": 110, "in_the_pure_crystal": 63}, "12 THz": {"by_the_defects": 120, "by_their_mass_alone": 84, "by_their_bonds_alone": 84, "in_the_pure_crystal": 150}}}, "lowest_resonance": {"frequency_THz": 4.0}, "the_guest's_neighbours": [{"to": "3 Al", "distance_Å": 2.22, "stretching_constant_eV_per_Å2": 14.0}, {"to": "1 Al", "distance_Å": 2.26, "stretching_constant_eV_per_Å2": 11.6}], "N's_neighbours_in_the_pure_crystal": [{"to": "3 Al", "distance_Å": 1.89, "stretching_constant_eV_per_Å2": 9.0}, {"to": "1 Al", "distance_Å": 1.9, "stretching_constant_eV_per_Å2": 8.2}], "principal_stiffnesses_against_moving_that_atom_alone_eV_per_Å2": {"As": [22.4, 23.5, 23.5], "N in the pure crystal": [21.3, 22.4, 22.4]}}, "HSE06": {"mean_conductivity_at_300_K_W_per_m_K": {"pure": 334, "1e17 per cm³": 333, "1e18 per cm³": 319, "1e19 per cm³": 256, "1e20 per cm³": 128, "1e21 per cm³": 40.5}, "defects_per_cm3_that_lower_it_by": {"a tenth": 2.7e+18, "half": 5.1e+19}, "with_1e20_defects_per_cm3": {"fall_at_300_K_percent": 62, "added_thermal_resistivity_at_300_K_m_K_per_kW": 4.8, "conductivity_at_300_K_with_part_of_the_scattering_W_per_m_K": {"the change of mass alone": 159, "the change of the bonds alone": 188}, "other_conductivities_W_per_m_K": {"across c, at 300 K": {"pure": 342, "with_defects": 127}, "along c, at 300 K": {"pure": 320, "with_defects": 130}, "at 200 K": {"pure": 712, "with_defects": 175}, "at 400 K": {"pure": 216, "with_defects": 103}, "at 600 K": {"pure": 127, "with_defects": 74.5}, "with boundaries that limit free paths to 20 nm, at 300 K": {"pure": 36.8, "with_defects": 27.5}, "with boundaries that limit free paths to 100 nm, at 300 K": {"pure": 102, "with_defects": 54.3}, "with boundaries that limit free paths to 1000 nm, at 300 K": {"pure": 224, "with_defects": 84.0}}, "below_which_half_of_the_heat_is_carried_by_relaxation_times_at_300_K": {"frequency_THz": {"pure": 5.3}, "free_path_nm": {"pure": 280}}, "mean_scattering_rates_of_phonons_at_300_K_per_ns": {"2 THz": {"by_the_defects": 1.6, "by_their_mass_alone": 0.71, "by_their_bonds_alone": 0.31, "in_the_pure_crystal": 3.3}, "3 THz": {"by_the_defects": 23, "by_their_mass_alone": 4.8, "by_their_bonds_alone": 2.0, "in_the_pure_crystal": 7.1}, "4 THz": {"by_the_defects": 390, "by_their_mass_alone": 24, "by_their_bonds_alone": 9.0, "in_the_pure_crystal": 14}, "6 THz": {"by_the_defects": 97, "by_their_mass_alone": 190, "by_their_bonds_alone": 150, "in_the_pure_crystal": 32}, "8 THz": {"by_the_defects": 110, "by_their_mass_alone": 59, "by_their_bonds_alone": 110, "in_the_pure_crystal": 65}, "12 THz": {"by_the_defects": 120, "by_their_mass_alone": 85, "by_their_bonds_alone": 85, "in_the_pure_crystal": 150}}}, "lowest_resonance": {"frequency_THz": 4.0}, "the_guest's_neighbours": [{"to": "3 Al", "distance_Å": 2.21, "stretching_constant_eV_per_Å2": 14.7}, {"to": "1 Al", "distance_Å": 2.26, "stretching_constant_eV_per_Å2": 11.5}], "N's_neighbours_in_the_pure_crystal": [{"to": "3 Al", "distance_Å": 1.89, "stretching_constant_eV_per_Å2": 8.8}, {"to": "1 Al", "distance_Å": 1.9, "stretching_constant_eV_per_Å2": 7.9}], "principal_stiffnesses_against_moving_that_atom_alone_eV_per_Å2": {"As": [22.3, 23.1, 23.1], "N in the pure crystal": [21.2, 22.4, 22.4]}}, "PBEsol": {"mean_conductivity_at_300_K_W_per_m_K": {"pure": 308, "1e17 per cm³": 307, "1e18 per cm³": 294, "1e19 per cm³": 235, "1e20 per cm³": 116, "1e21 per cm³": 36.1}, "defects_per_cm3_that_lower_it_by": {"a tenth": 2.6e+18, "half": 4.9e+19}, "with_1e20_defects_per_cm3": {"fall_at_300_K_percent": 62, "added_thermal_resistivity_at_300_K_m_K_per_kW": 5.4, "conductivity_at_300_K_with_part_of_the_scattering_W_per_m_K": {"the change of mass alone": 147, "the change of the bonds alone": 165}, "other_conductivities_W_per_m_K": {"across c, at 300 K": {"pure": 314, "with_defects": 114}, "along c, at 300 K": {"pure": 297, "with_defects": 119}, "at 200 K": {"pure": 644, "with_defects": 155}, "at 400 K": {"pure": 201, "with_defects": 93.6}, "at 600 K": {"pure": 118, "with_defects": 68.3}, "with boundaries that limit free paths to 20 nm, at 300 K": {"pure": 35.5, "with_defects": 26.5}, "with boundaries that limit free paths to 100 nm, at 300 K": {"pure": 97.6, "with_defects": 51.9}, "with boundaries that limit free paths to 1000 nm, at 300 K": {"pure": 211, "with_defects": 79.0}}, "below_which_half_of_the_heat_is_carried_by_relaxation_times_at_300_K": {"frequency_THz": {"pure": 5.2}, "free_path_nm": {"pure": 260}}, "mean_scattering_rates_of_phonons_at_300_K_per_ns": {"2 THz": {"by_the_defects": 2.1, "by_their_mass_alone": 0.83, "by_their_bonds_alone": 0.43, "in_the_pure_crystal": 3.7}, "3 THz": {"by_the_defects": 46, "by_their_mass_alone": 5.8, "by_their_bonds_alone": 2.9, "in_the_pure_crystal": 7.8}, "4 THz": {"by_the_defects": 410, "by_their_mass_alone": 32, "by_their_bonds_alone": 16, "in_the_pure_crystal": 15}, "6 THz": {"by_the_defects": 85, "by_their_mass_alone": 160, "by_their_bonds_alone": 150, "in_the_pure_crystal": 36}, "8 THz": {"by_the_defects": 120, "by_their_mass_alone": 60, "by_their_bonds_alone": 110, "in_the_pure_crystal": 70}, "12 THz": {"by_the_defects": 120, "by_their_mass_alone": 96, "by_their_bonds_alone": 76, "in_the_pure_crystal": 180}}}, "lowest_resonance": {"frequency_THz": 3.6}, "the_guest's_neighbours": [{"to": "3 Al", "distance_Å": 2.22, "stretching_constant_eV_per_Å2": 14.0}, {"to": "1 Al", "distance_Å": 2.27, "stretching_constant_eV_per_Å2": 10.8}], "N's_neighbours_in_the_pure_crystal": [{"to": "3 Al", "distance_Å": 1.89, "stretching_constant_eV_per_Å2": 8.8}, {"to": "1 Al", "distance_Å": 1.9, "stretching_constant_eV_per_Å2": 7.9}], "principal_stiffnesses_against_moving_that_atom_alone_eV_per_Å2": {"As": [20.6, 21.4, 21.4], "N in the pure crystal": [19.9, 21.1, 21.1]}}}, "agreement": "At 300 K, 1e20 of these defects per cm³ lower the mean conductivity by 62% in r²SCAN, 62% in HSE06 and 62% in PBEsol. So the methods agree closely on the added resistivity, whose largest value is 1.14 times the smallest. Beside that of the N that it replaces, the guest's mean stiffness is 5% higher in r²SCAN, 4% higher in HSE06 and 2% higher in PBEsol. In every method the changes of mass and of the bonds scatter about equally. The lowest resonance is at 4.0 THz in r²SCAN, 4.0 THz in HSE06 and 3.6 THz in PBEsol.", "structure": {"host": {"cell_in_Å": {"r²SCAN": {"a": 3.105, "c": 4.976}, "HSE06": {"a": 3.104, "c": 4.975}, "PBEsol": {"a": 3.113, "c": 4.982}}, "sites_in_r²SCAN": [["Al", "2b", 0.3333, 0.6667, 0.0017], ["N", "2b", 0.3333, 0.6667, 0.3833]], "starting_structure": "a measured one from the Crystallography Open Database"}, "the_guest's_place_in_r²SCAN_as_fractions_of_the_cell": [0.333, 0.667, 0.372], "nearby_atoms_in_r²SCAN_in_Å_from_the_guest_with_x_along_a_and_y_in_the_plane_of_a_and_b": [["As", 0.0, 0.0, 0.0], ["Al", 1.81, -1.04, 0.76], ["Al", 0.0, 2.09, 0.76], ["Al", -1.81, -1.04, 0.76], ["Al", 0.0, 0.0, -2.26], ["Al", 0.0, 0.0, 3.07], ["N", 1.61, -0.93, -2.55], ["N", 0.0, 1.86, -2.55], ["N", -1.61, -0.93, -2.55], ["N", -1.59, 2.77, 0.05], ["N", 1.6, -2.76, 0.05], ["N", 3.19, -0.01, 0.05], ["N", 1.59, 2.77, 0.05], ["N", -3.19, -0.01, 0.05], ["N", -1.6, -2.76, 0.05], ["N", 1.61, -0.93, 2.63], ["N", 0.0, 1.86, 2.63], ["N", -1.61, -0.93, 2.62]]}, "notes": {"on all the methods": ["These values are for this defect alone, spread at random, with no clusters or precipitates. The higher concentrations may be far more than the crystal can dissolve.", "Spin–orbit coupling is left out.", "In r²SCAN, the added resistivity at 1e20 per cm³ changes by 2% without the finest mesh of wavevectors, by relaxation times, and by 4.3% if the second neighbours' own force constants come from the strain alone.", "The pure crystal's own force constants and scattering rates were calculated once beforehand, in 203 core-hours, which the runs below leave out."]}, "run_times": ["r²SCAN relaxation in VASP, 2 runs (72 to 192 atoms): 397 to 614 s each on 32 vCPUs (AMD EPYC, Intel Xeon).", "r²SCAN relaxation in VASP (72 atoms): 69 s on 16 vCPUs (AMD EPYC).", "r²SCAN force constants in VASP (72 atoms): 1,710 s on 16 vCPUs (AMD EPYC).", "the change in the force constants, and the supercell's stability, 4 runs: 1 to 2 s each on 4 vCPUs (AMD EPYC).", "r²SCAN force constants in VASP, 2 runs (192 atoms): 1,874 to 2,131 s each on 32 vCPUs (AMD EPYC).", "the T-matrix, and the Boltzmann equation in phono3py, 3 runs: 200 to 259 s each on 16 vCPUs (AMD EPYC).", "the scattering's phase shifts, for any resonances, 3 runs: 91 to 92 s each on 16 vCPUs (AMD EPYC).", "HSE06 relaxation in VASP (72 atoms): 333 s on 16 vCPUs (AMD EPYC).", "HSE06 force constants in VASP (72 atoms): 1,983 s on 16 vCPUs (Intel Xeon).", "PBEsol relaxation in VASP (72 atoms): 95 s on 16 vCPUs (Intel Xeon).", "PBEsol force constants in VASP (72 atoms): 308 s on 16 vCPUs (AMD EPYC)."]}